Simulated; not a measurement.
{"property": "capture of carriers at a defect's level", "host": "zinc-blende ZnTe", "formula": "ZnTe", "space_group": "F-43m", "defect": "Cu on a site of Zn", "symbol": "Cu_Zn", "level": "(0/-1)", "series": ["Capture at the levels of Cu_Zn in zinc-blende ZnTe", "Capture at the (0/-1) level of Cu_Zn in zinc-blende ZnTe, alone and with a neighbouring defect", "Capture at the (0/-1) level of defects on a site of Zn in zinc-blende ZnTe", "Capture at the (0/-1) level of Cu on a cation's site, in several hosts"], "method": "Every value is calculated by DFT, and not measured, in our plane-wave PAW DFT code. Each is under its method's name: the screened hybrid HSE06; DD-r²SCAN, which is r²SCAN with a share of 1/ε∞ = 0.127 of unscreened exact exchange; the middle-range hybrid HISS; or plain r²SCAN, whose gap is too narrow. The cell has 216 sites, on r²SCAN's lattice, with one mean-value k-point and smooth cutoffs centred on 360 eV (HSE06 and HISS) and 540 eV (DD-r²SCAN and r²SCAN). The defect's runs and the band edges take large frozen cores for Te. Each charge's start came from a search of many sites, shapes and spins in r²SCAN and HSE06. HSE06 relaxed those starts. To find two states that a downhill path joins, one charge's structure is then given the other charge and relaxed. Each method relaxed both states at those spins, and followed each along the line through the minima, with closed shells kept unpolarised. Lower electronic states were searched for at both minima's structures, and not at the other points. The points take a looser SCF tolerance than the default, which moved a test's energy by under 0.2 meV. Where the carrier leaves its orbital on the defect, the difference of the two curves is extended as a straight line. Levels have Kumagai and Oba's correction (Phys. Rev. B 89, 195205), and count from that method's own band edges. The ions beyond the cell are added, as a second vibration that a point charge displaces, to the relaxation energies, Huang–Rhys factors, light, barriers and cross-sections. Cross-sections follow Alkauskas, Yan and Van de Walle (Phys. Rev. B 90, 075202), on each method's anharmonic curves. All take HSE06's electron–phonon coupling with the bands within 26 meV of the edge, uncorrected for the cell's charge, and a point charge's Sommerfeld factor at HSE06's harmonic mean mass. That analysis is by our own code. There is no spin–orbit coupling, dispersion term, vibrational entropy or narrowing of the gap by vibrations.", "lab_check": {"result": "This kind missed most of the marks that were set before it was compared with measurements. Only its levels passed. The figures are HSE06's, mostly for Si, Ge and GaN, and no gate oxide or silicon nitride was checked.", "levels": "Passed in HSE06 and DD-r²SCAN, and missed in the other two. 55 of 57 were found, and missed by 0.13 eV on average (10% of the gap), and by up to 0.67. DD-r²SCAN's missed by 0.13, HISS's by 0.18 and r²SCAN's by 0.28. Differences within a host missed by 0.14 eV, which is 90% of their mean size, though those over 0.2 eV had the right sign in 93% of pairs. The only three in oxides (Ga₂O₃ and ZnO) were all about 0.4 eV too shallow (34 to 71% of their depth). HSE06's gaps of GaN and AlN are 8% too narrow, and the other hybrids' 5 to 16% too wide. Oxides' gaps may be further off.", "relaxation_energies": "Missed. 20 were too large by 0.17 eV on average (53% of the measured mean), as an offset and not a factor, and the other hybrids' were larger still. In GaN about 0.07 eV of that comes from how the measured ones are defined. Changes within a host were good to 28%, and those over 0.1 eV had the right sign in 96% of pairs. Ten phonon energies were 37% too low, largely as they leave out the ions beyond the cell.", "light": "Missed. All 16 energies were too low, by 0.45 eV on average (17%; DD-r²SCAN's missed by 12% and HISS's by 11%) and by up to 1.3 in ZnO, though changes over 0.2 eV within a host all had the right sign. Ten widths in GaN were within 11% on average, but their order was unreliable.", "cross_sections": "Missed badly. 30 of 44 got a value. The 16 that release under three times their relaxation energy were off by a median factor of 10, and by up to 10⁵. The other 14 were off by a median factor of about 6,000, and by up to 10¹⁰ or more, nearly all too low, as were all 7 at attractive centres.", "barriers": "Missed. The cross-sections' own had a value for only 11, which missed by 0.02 eV on average, or as much as their size. Of the 16 classical barriers on the curves, 8 were under 0.1 eV, and the rest were 0.12 to 2.3 eV. So a high barrier or a small cross-section here doesn't show that the real capture is slow."}, "known_error": "A random sample, of 69 levels of 25 defects, was repeated in HSE06 in a cell about twice as large, at one k-point. In gaps over 2 eV the levels moved by 0.3% of the gap on average, the relaxation energies by 1.5% of their mean and the barriers by 5% of theirs. In narrower gaps those were 1.3%, 7% and 27%, the last mostly in a few cases. Cross-sections typically moved under twofold, but at worst by over 10⁵ (in Ge). By the later, fuller set of those repeats, about one in nine distances between the minima, and one in seven Huang–Rhys factors, moved by 10% or more. Searching 26 crossings in all coordinates changed their barriers by about 20% of their mean, and lowered 5 by over 0.1 eV. In a small cell, VASP's HSE06 repeated 172 sums of the two relaxation energies to 0.3% of their mean in the wider gaps, and to 0.5% in the narrower. In one more it ended in another electronic state, and was 55% higher. A barrier that rests on an extended curve is rough. Searching 47 defects again, with three times the random moves, found a state that was over 0.1 eV lower at 5 of their 154 stable charges (3%), all in oxides.", "definitions": "Q is the mass-weighted distance along the straight line from the higher charge's minimum (x = 0) to the lower's (x = 1). A charge's relaxation energy is its energy at the other's structure above its own minimum. Its phonon energy is from the cell's curvature along Q about that minimum, and its Huang–Rhys factor counts the phonons in its relaxation. A barrier on the curves is the least classical energy at which the two states meet, with the carrier at its band's edge. Tunnelling or a crossing off the line can make a real activation energy far lower, and a repulsive centre's field adds to it. Marcus's is (released − λ)²/4λ, for the mean relaxation energy λ, where the two are within twofold. A capture is inverted if it releases more than the final charge's relaxation energy. Light's energies are vertical ones, between the level and that band's edge. They're given where they lie in the gap and both charges keep the carrier on the defect, and don't show that it glows. A width is at half height, for a Gaussian. It takes one vibration along the line for all those in the cell, and so is narrower than they would give wherever soft and stiff ones both take part. A cross-section is for direct capture by many phonons alone, into one final structure, and is the coefficient over √(3kT/m), with the density-of-states mass. It leaves out capture through excited or hydrogen-like states, other vibrations, Auger capture and light, so a real one can be far larger. The carrier is taken to be in its band, though many oxides trap holes by themselves. A host's atom between the sites, with an empty site beside it, has sometimes just swung aside by about 1 Å, with its bonds whole. A small v is a vacancy.", "notes_with_values_in_HSE06_unless_they_name_another_method": ["Some of these results are doubtful; see the notes after them."], "band_gap_eV": {"HSE06": 2.24, "DD-r²SCAN": 2.49, "HISS": 2.63, "r²SCAN": 1.8}, "level_above_valence_band_eV": {"HSE06": 0.2, "DD-r²SCAN": 0.35, "HISS": 0.2, "r²SCAN": 0.2}, "distance_between_the_minima_u½Å": {"HSE06": 1.92, "DD-r²SCAN": 1.91, "HISS": 2.04, "r²SCAN": 1.34}, "longest_move_of_an_atom_Å": {"HSE06": 0.06, "DD-r²SCAN": 0.06, "HISS": 0.06, "r²SCAN": 0.04}, "part_of_each_relaxation_energy_from_ions_beyond_the_cell_eV": 0.04, "states": [{"charge": 0, "net_spin_μB": 1, "structure_in_HSE06": "One Cu lies on a 4-fold site of Zn, with 4 Te at 2.58 to 2.60 Å.", "relaxation_is_a_rough_one_from_an_extended_curve_in": "HSE06 and HISS", "relaxation_energy_eV": {"HSE06": 0.08, "DD-r²SCAN": 0.08, "HISS": 0.08, "r²SCAN": 0.06}, "phonon_energy_meV": {"HSE06": 10, "DD-r²SCAN": 11, "HISS": 10, "r²SCAN": 11}, "Huang_Rhys_factor": {"HSE06": 5.6, "DD-r²SCAN": 5.9, "HISS": 6.1, "r²SCAN": 3.7}}, {"charge": -1, "net_spin_μB": 0, "structure_in_HSE06": "One Cu lies on a 4-fold site of Zn, with 4 Te at 2.59 Å.", "relaxation_energy_eV": {"HSE06": 0.09, "DD-r²SCAN": 0.1, "HISS": 0.11, "r²SCAN": 0.07}, "phonon_energy_meV": {"HSE06": 11, "DD-r²SCAN": 12, "HISS": 12, "r²SCAN": 12}, "Huang_Rhys_factor": {"HSE06": 6.3, "DD-r²SCAN": 6.6, "HISS": 7.3, "r²SCAN": 3.9}}], "electron_capture": {"reaction": "Cu_Zn(0) + e⁻ → Cu_Zn(-1)", "centre": "neutral", "energy_released_eV": {"HSE06": 2.04, "DD-r²SCAN": 2.15, "HISS": 2.43, "r²SCAN": 1.6}, "barrier_rests_on_an_extended_curve_in": "HSE06 and r²SCAN", "barrier_on_the_curves_eV": {"HSE06": "over 2.5", "DD-r²SCAN": "over 2.5", "HISS": "over 2.5", "r²SCAN": "over 2.5"}, "Marcus's_barrier_eV": {"HSE06": "over 2.5", "DD-r²SCAN": "over 2.5", "HISS": "over 2.5", "r²SCAN": "over 2.5"}, "emitted_light_eV": {"HSE06": 1.95, "DD-r²SCAN": 2.05, "HISS": 2.32, "r²SCAN": 1.54}, "its_width_at_0_K_eV": {"HSE06": 0.1, "DD-r²SCAN": 0.1, "HISS": 0.1, "r²SCAN": 0.08}, "absorbed_light_that_frees_the_carrier_eV": {"DD-r²SCAN": 2.23, "r²SCAN": 1.66}, "doubts_on_the_cross_section": "In HSE06 the capture releases over three times its relaxation energy, where one vibration gives far too little, and other routes usually take over.", "direct_multiphonon_cross_section_at_300_K_cm²": {"HSE06": "under 1e-24", "DD-r²SCAN": "under 1e-24", "HISS": "under 1e-24", "r²SCAN": "under 1e-24"}, "in_HSE06": {"coupling_eV_per_u½Å": 0.0011, "coupling_taken_at": "Cu_Zn(0)", "Sommerfeld_factor_at_300_K": 1.0}}, "hole_capture": {"reaction": "Cu_Zn(-1) + h⁺ → Cu_Zn(0)", "centre": "attractive", "energy_released_eV": {"HSE06": 0.2, "DD-r²SCAN": 0.35, "HISS": 0.2, "r²SCAN": 0.2}, "barrier_rests_on_an_extended_curve_in": "HSE06, DD-r²SCAN, HISS and r²SCAN", "barrier_on_the_curves_eV": {"HSE06": 0.06, "HISS": 0.04, "r²SCAN": 0.09}, "Marcus's_barrier_eV": {"HSE06": 0.04, "DD-r²SCAN": 0.18, "HISS": 0.03, "r²SCAN": 0.07}, "emitted_light_eV": {"DD-r²SCAN": 0.26, "r²SCAN": 0.14}, "its_width_at_0_K_eV": {"DD-r²SCAN": 0.09, "r²SCAN": 0.08}, "absorbed_light_that_frees_the_carrier_eV": {"HSE06": 0.29, "DD-r²SCAN": 0.44, "HISS": 0.3, "r²SCAN": 0.26}, "no_cross_section": "No usable electron–phonon coupling was obtained."}, "agreement_between_methods": {"the_level_lies": {"in the gap's lower half": "HSE06, DD-r²SCAN, HISS and r²SCAN"}, "the_lower_barrier_on_the_curves_is": {"the hole's": "HSE06, DD-r²SCAN, HISS and r²SCAN"}, "the_electron's_capture_is": {"inverted": "HSE06, DD-r²SCAN, HISS and r²SCAN"}, "the_hole's_capture_is": {"inverted": "HSE06, DD-r²SCAN, HISS and r²SCAN"}, "range_of_λ_among_the_hybrids_as_percent_of_its_mean": 13}, "atoms_in_HSE06": {"orbital_that_takes_the_carrier": "By Löwdin's projections at x = 0.5 and one k-point, which can make like atoms differ, it has 16% on Te4 (mostly p), 12% on Cu1 (mostly d), 7% on Te2 (mostly p) and 6% on Te1 (mostly p), and 21% on the half of the atoms that is furthest from the defect.", "bonds_and_near_distances_that_change_most_Å_from_0_to_-1": ["Zn1–Te2 2.654 → 2.612", "Te4–Zn4 2.652 → 2.612", "Zn2–Te1 2.651 → 2.612", "Zn5–Te4 2.649 → 2.612", "Te4–Zn6 2.637 → 2.612", "Zn3–Te3 2.637 → 2.612"], "columns": "atom | place at x = 0, in Å from the defect's middle | move to x = 1, in Å | moments at x = 0 and 1, in μB | Bader charges likewise", "nearest_atoms": ["Cu1 | 0.00 0.00 0.00 | -0.01 -0.01 0.02 | 0.17 0.00 | 0.26 0.21", "Te1 | 1.46 -1.54 -1.47 | 0.02 0.04 -0.01 | 0.06 0.00 | -0.58 -0.59", "Te2 | 1.45 1.47 1.55 | 0.03 0.01 -0.04 | 0.07 0.00 | -0.57 -0.59", "Te3 | -1.51 1.48 -1.48 | 0.01 0.00 0.00 | 0.03 0.00 | -0.59 -0.59", "Te4 | -1.47 -1.51 1.52 | -0.04 0.00 -0.01 | 0.16 0.00 | -0.52 -0.59", "Zn1 | 3.00 3.01 0.04 | 0.02 0.00 0.02 | 0.01 0.00 | 0.64 0.64", "Zn2 | 3.00 -0.04 -3.01 | 0.01 -0.02 0.00 | 0.01 0.00 | 0.64 0.64", "Zn3 | -0.05 3.03 -3.03 | 0.00 -0.02 0.02 | 0.01 0.00 | 0.64 0.64", "Zn4 | -3.03 -3.04 0.01 | -0.02 0.00 0.05 | 0.01 0.00 | 0.63 0.64", "Zn5 | -3.03 0.00 3.04 | -0.01 -0.05 0.00 | 0.01 0.00 | 0.63 0.64", "Zn6 | -0.01 -3.06 3.06 | -0.05 0.02 -0.02 | 0.00 0.00 | 0.63 0.64"]}, "curves_in_HSE06": {"columns": "x | Q in u½Å | the cell's energy in eV above its own minimum, of Cu_Zn(0) | of Cu_Zn(-1). Brackets mark a point that the curve leaves out, as one charge's electrons are changing their state there or before it, and a dash one that wasn't obtained.", "points": ["-7.77 | -14.91 | 2.586 | (3.763)", "-5.67 | -10.88 | 1.392 | 2.258", "-3.73 | -7.17 | 0.604 | 1.176", "-1.88 | -3.60 | 0.150 | 0.447", "0.00 | 0.00 | 0.000 | 0.055", "0.25 | 0.48 | 0.002 | 0.031", "0.50 | 0.96 | 0.010 | 0.014", "0.75 | 1.44 | 0.022 | 0.003", "1.00 | 1.92 | (0.039) | 0.000", "2.57 | 4.93 | (0.231) | 0.144", "4.20 | 8.05 | – | 0.609", "5.81 | 11.15 | – | 1.408", "7.48 | 14.36 | – | 2.607"]}, "host_crystal": {"primitive_cell_Å": ["3.0570 -3.0570 0.0000", "-3.0570 0.0000 -3.0570", "3.0570 3.0570 0.0000"], "supercell_matrix": [[-3, -6, -3], [-3, 0, 3], [-3, 0, -3]], "nearest_image_Å": 18.3, "means_over_directions_in_r²SCAN": {"optical_permittivity": 7.84, "static_permittivity": 10.5, "mean_longitudinal_optical_phonon_meV": 25}, "masses_of_one_band_and_valley_in_HSE06": {"electron": {"density_of_states": 0.12, "harmonic_mean": 0.12}, "hole": {"density_of_states": 0.73, "harmonic_mean": 0.23}}}, "notes_on_the_results": {"notes_with_values_in_HSE06_unless_they_name_another_method": ["In r²SCAN the carrier's orbital reaches across much of the cell, so its values may depend on the cell's size."]}, "run_times": ["HSE06 relaxation and search for lower electronic states in our DFT code, 3 runs (216 atoms): 39 to 66 s each on one H100.", "HSE06 in our DFT code: both charges' relaxations, the points of both curves, and the searches for lower electronic states (216 atoms): 445 s on one H100.", "HSE06 relaxation of the perfect supercell, and band edges in the primitive cell, in our DFT code (216 atoms): 15 s on one H100.", "HSE06 electron–phonon couplings with the band edges in our DFT code (216 atoms): 329 s on one H100.", "DD-r²SCAN in our DFT code: both charges' relaxations, the points of both curves, and the searches for lower electronic states (216 atoms): 948 s on one H100.", "DD-r²SCAN relaxation of the perfect supercell, and band edges in the primitive cell, in our DFT code (216 atoms): 34 s on one H100.", "HISS in our DFT code: both charges' relaxations, the points of both curves, and the searches for lower electronic states (216 atoms): 516 s on one H100.", "HISS relaxation of the perfect supercell, and band edges in the primitive cell, in our DFT code (216 atoms): 24 s on one H100.", "r²SCAN in our DFT code: both charges' relaxations, the points of both curves, and the searches for lower electronic states (216 atoms): 4,845 s on 32 vCPUs (AMD EPYC 9755).", "r²SCAN relaxation of the perfect supercell, and band edges in the primitive cell, in our DFT code (216 atoms): 102 s on 32 vCPUs (AMD EPYC 9755)."]}